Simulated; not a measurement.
{"formula": "Ba3Zn3Si2", "space_group": "Cmcm", "property": "Bader charges", "method": {"name": "r²SCAN, with Bader's analysis of the density", "program": "our DFT code", "known_error": "In our tests on over 100 crystals, our DFT code's and VASP's mean charges of an element differed by 0.01 e in the median, and by about 0.3 e at most, in perchlorates, where our DFT code's match a calculation with all the electrons."}, "notes": ["Sites are numbered by element in the order of the structure's list, and are given only where an element's atoms differ by 0.05 e or more.", "A Bader charge is not an oxidation state: in a salt it's usually smaller, and in an alloy it also counts how the atoms share the space.", "Our own script averages the atoms' charges, and gives any maximum of the density on a bond between two like atoms of a non-metal or metalloid to those atoms.", "Electrons between the atoms, as in an electride, count as an atom's unless the density has a maximum there."], "values": {"mean_charges_e": {"Ba": 1.18, "Zn": -0.41, "Si": -1.15}, "charges_of_unlike_sites_e": {"Ba1": 1.13, "Ba2": 1.21, "Zn1": -0.64, "Zn2": -0.3}, "mean_basin_volumes_Å3": {"Ba": 30.2, "Zn": 26.1, "Si": 31.0}}, "structure": {"cell": {"a": 4.346, "b": 12.567, "c": 16.914}, "sites": [["Ba", "4c", 0, 0.0357, 0.25], ["Ba", "8f", 0, 0.3441, 0.0909], ["Zn", "4c", 0, 0.7411, 0.25], ["Zn", "8f", 0, 0.0696, 0.0576], ["Si", "8f", 0, 0.3675, 0.6142]], "relaxed_in": "r²SCAN", "starting_structure": "a calculated one from the Alexandria database"}, "ground_state": {"method": "r²SCAN", "program": "our DFT code", "energy_above_hull_meV_per_atom": 62, "magnetic_order": "none"}, "run_times": {"this_property": ["Our DFT code, r²SCAN single point with Bader charges (16 atoms, 192 k-points): 23 s on 16 vCPUs (Intel Xeon)."]}}